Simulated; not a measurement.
{"formula": "Ba2Al2O5", "space_group": "Imma", "property": "self-trapping of a carrier as a small polaron", "of": {"carrier": "electron"}, "method": {"name": "r²SCAN supercell at one k-point, searched from several distortions in PBEsol, with the carrier's self-interaction avoided by taking its energy from an orbital of the distorted, neutral cell and its forces from a run with a twentieth of it, and corrected for the cell's size", "program": "VASP 6.6.1, with our DFT code for the permittivities, and pydefect 0.10.1 for the correction", "known_error": "In 34 cases in oxides and halides, of which only three were free holes, it agreed with measurement on whether a carrier traps itself."}, "notes": ["The supercell has 90 atoms, and its images lie 11.7 Å apart. In that cell, at one mean-value k-point, away from Γ, VASP relaxed two starting distortions with PBEsol, and then with r²SCAN the lowest that stayed localised. In r²SCAN, at that k-point, the undistorted cell's lowest empty orbital is 46% on Ba, 39% on O and 15% on Al, counting only what lies within spheres about the atoms, which would miss much of it if it is s-like. The electron's level is the energy of the lowest empty orbital of the distorted, neutral cell.", "The remaining notes are on the crystal's structure and ground state.", "The gap in r²SCAN is typically 20 to 30% too narrow, by our tests."], "caution": "Some of these results are doubtful; see the notes after them.", "structure": {"cell": {"a": 5.687, "b": 14.811, "c": 5.812}, "sites": [["Ba", "8h", 0, 0.1184, 0.5072], ["Al", "4a", 0, 0, 0], ["Al", "4e", 0, 0.25, 0.0748], ["O", "4c", 0.25, 0.25, 0.25], ["O", "8g", 0.25, 0.0063, 0.25], ["O", "8h", 0, 0.1399, 0.9576]], "relaxed_in": "r²SCAN", "starting_structure": "a guess, made by putting other elements into a known structure and scaling its cell"}, "values": {"trapping_energy_eV": null}, "ground_state": {"method": "r²SCAN", "program": "our DFT code", "energy_above_hull_meV_per_atom": 141, "magnetic_order": "none"}, "notes_on_the_results": {"notes": ["The perfect crystal gains by a distortion that a defect or a carrier set off in another calculation, so it is probably unstable at 0 K, and these numbers are for the undistorted form.", "The numbers below aren't settled, and the electron may not be trapped at all, since it is spread over many atoms, and bound only by the correction for the cell's size.", "The electron traps itself, and gains 0.37 eV over a free one at the conduction-band bottom. Its level lies 1.77 eV below that edge, and the distortion costs 1.40 eV of that. But little of this electron lies on any one atom. Beside defects, such electrons came out up to 1 eV deeper than in HSE06, so it may really be free.", "15% of its orbital is on one Al, with 29% in all on two O and 20% in all on two Ba nearby. The Al's 4 bonds to O, of 1.76 Å, lengthen by between 0.05 and 0.10 Å. The Al moves 0.22 Å relative to those neighbours.", "These energies already include pydefect's correction for the cell's small size, mostly for the ions' polarisation beyond it. It lowers the electron's energy by 0.40 eV and deepens its level by 0.82 eV, but those parts depend on the supercell, and only the totals belong to the crystal. The correction uses a high-frequency permittivity of 3.7, and a static permittivity of 20 to 25 by axis.", "Hopping barrier: not settled, since at a hop's midpoint the carrier spreads too far for this cell to show whether it is still bound.", "The remaining notes are on the crystal's structure and ground state.", "The crystal's relaxation began in space group Ima2 with 18 atoms in the primitive cell, and ended within 0.03 Å of the higher symmetry of space group Imma."]}, "run_times": {"this_property": ["Our DFT code, r²SCAN single point (18 atoms, 36 k-points): 5 s on 4 vCPUs (AMD EPYC).", "Our DFT code, r²SCAN DFPT Γ-point phonons, permittivity and Born charges with their ground state (18 atoms, 36 k-points, further k-points of its own for the field's response): 25 s on 16 vCPUs (AMD EPYC).", "pydefect, finite-size charge corrections, 2 runs: 4 s each on 4 vCPUs (AMD EPYC)."]}}